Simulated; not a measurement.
{"formula": "Ti12SnBi3", "space_group": "Pmmm", "property": "electric field gradients and quadrupole couplings", "method": {"name": "r²SCAN", "program": "dft", "known_error": "In our tests on 74 crystals, none a known magnet or with a U, 83 quadrupole couplings lay typically 10% from the measured ones, but small ones can be far off, and in four salts with nearly degenerate d orbitals Fe's Mössbauer splittings were mostly 1.6 to 3 times too large."}, "notes": ["The gradients are for atoms at rest. Vzz is the tensor's principal value of largest size. A coupling is the size of eQVzz/h, for the isotope's tabulated quadrupole moment Q (Stone, IAEA, INDC(NDS)-0833, 2021, and for Bi arXiv:2503.19488). A site's number counts its element's sites in the structure's order. The gradients are calculated with harder PAW data than usual, which can change the gradients at elements other than Bi by about a tenth.", "Spin–orbit coupling is left out, which can move the gradients at and beside Sn and Bi. In our tests it moved some heavy elements' by next to nothing, and Bi's in Bi₂Se₃ by over half.", "The gradients are those of the magnetic state, whose order, uneven filling of the orbitals or slight distortion can give a site a gradient or an asymmetry that the structure's symmetry forbids. Where it makes a site's atoms differ, the largest is given. An NQR line leaves out the hyperfine field of that order, which would split it.", "The remaining notes are on the crystal's structure and ground state.", "r²SCAN can give a metal moments that are too large, or that the real one lacks, and can choose the wrong order."], "caution": "Some of these results are doubtful; see the notes after them.", "structure": {"cell": {"a": 5.302, "b": 5.303, "c": 10.594}, "sites": [["Ti", "2m", 0, 0.2552, 0], ["Ti", "2n", 0, 0.2488, 0.5], ["Ti", "2s", 0.5, 0, 0.1233], ["Ti", "2s", 0.5, 0, 0.3751], ["Ti", "4x", 0.2529, 0.5, 0.2474], ["Sn", "1f", 0.5, 0.5, 0], ["Bi", "1h", 0.5, 0.5, 0.5], ["Bi", "2q", 0, 0, 0.2498]], "relaxed_in": "r²SCAN", "starting_structure": "a guess, made by putting other elements into another crystal's structure, and relaxing or resizing it with learned potentials"}, "values": {"sites": {"Ti1": {"Vzz_1e21_V_per_m2": 1.47, "asymmetry": 0.86, "isotope": "49Ti", "quadrupole_coupling_size_MHz": 8.8, "highest_NQR_line_MHz": 1.73}, "Ti2": {"Vzz_1e21_V_per_m2": -2.1, "asymmetry": 0.18, "isotope": "49Ti", "quadrupole_coupling_size_MHz": 12.5, "highest_NQR_line_MHz": 2.67}, "Ti3": {"Vzz_1e21_V_per_m2": 1.83, "asymmetry": 0.84, "isotope": "49Ti", "quadrupole_coupling_size_MHz": 10.9, "highest_NQR_line_MHz": 2.16}, "Ti4": {"Vzz_1e21_V_per_m2": -2.3, "asymmetry": 0.06, "isotope": "49Ti", "quadrupole_coupling_size_MHz": 13.8, "highest_NQR_line_MHz": 2.95}, "Ti5": {"Vzz_1e21_V_per_m2": -1.85, "asymmetry": 0.41, "isotope": "49Ti", "quadrupole_coupling_size_MHz": 11.1, "highest_NQR_line_MHz": 2.33}, "Sn": {"Vzz_1e21_V_per_m2": -1.3, "asymmetry": 0.13}, "Bi1": {"Vzz_1e21_V_per_m2": 1.73, "asymmetry": 0.57, "Vzz_axis": "along c", "isotope": "209Bi", "quadrupole_coupling_size_MHz": 17.6, "highest_NQR_line_MHz": 2.86}, "Bi2": {"Vzz_1e21_V_per_m2": 0.43, "asymmetry": 0.28, "Vzz_axis": "along b", "isotope": "209Bi", "quadrupole_coupling_size_MHz": 4.34, "highest_NQR_line_MHz": 0.719}}}, "ground_state": {"method": "r²SCAN", "program": "dft", "energy_above_hull_meV_per_atom": 4, "magnetic_order": "ferromagnetic"}, "notes_on_the_results": {"notes": ["At Bi2, a coarser mesh of k-points changes the gradient by 9%.", "By Löwdin's projections, Bi1's p orbital along the axis of Vzz holds 1.30 electrons, and the two across it 1.31 each on average; Bi2's p orbital along the axis of Vzz holds 1.31 electrons, and the two across it 1.31 each on average. These counts move charge from anions to cations, so they compare only between sites with like neighbours, and to about 0.03 electron. In our tests an imbalance of under 0.2 electron followed the gradient poorly.", "At Ti1, Ti2, Ti3, Ti4, Ti5 and Sn, a coarser mesh of k-points may change the gradient by up to a quarter, or by 0.04 × 10²¹ V/m² where it is small.", "Where the asymmetry is near 1, Vzz's sign and axis say little."]}, "run_times": {"this_property": ["r²SCAN single point with electric field gradients, 2 runs (16 atoms, spin-polarised, 800 eV cutoff): 1.8 min (294 k-points) and 4.1 min (648 k-points) on 16 vCPUs (AMD EPYC).", "r²SCAN single point (16 atoms, 320 k-points, spin-polarised): 68 s on 16 vCPUs (AMD EPYC).", "Together these used 1.9 vCPU-hours."]}}